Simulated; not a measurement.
{"step": "SiHCl3* → SiCl3* + H*", "covered_by": "Mo*, 24 in the cell, or 17.7 a nm²", "face": "Mo₃Si(110)", "about": "Part of a network of reactions for the thermal atomic layer deposition of Mo3Si on itself. The slab was cut from the crystal at rev-vdW-DF2's lattice (a = 4.891 Å), and is 6.7 Å thick, with its lowest 44% of atoms held and Si outermost. In rev-vdW-DF2 it had the lowest surface energy of 15 endings of 5 low-index faces that aren't polar, each in its smallest cell, at chemical potentials midway between those of the film's equilibria with its two neighbouring solids. In rev-vdW-DF2's tests of this slab with Cl, CO and an adatom, a finer k-mesh than the energies' moved an energy of adsorption by up to 0.008 eV (0.5%), a wider cell (where the site was the same) by 0.005 eV (0.3%), and more held layers by 0.05 eV (3.1%), where the percentages are of those energies' mean size.", "method": "Plane-wave PAW DFT in our DFT code. rev-vdW-DF2 made the structures and vibrations, from starts that learned potentials proposed, and r²SCAN+rVV10, optB88-vdW and RPBE are single points on those structures. optB88-vdW is close kin to rev-vdW-DF2, so their agreement shows little. RPBE has no dispersion, so it binds large fragments too weakly, to the slab and to each other. A star marks what is adsorbed. Energies are electronic, with no zero-point energy unless they say so. PET-MAD ran with D3 dispersion. The slab is Mo48Si24, with its lowest 32 atoms held, in a cell of 1.35 nm² by 27.5 Å, with a dipole correction. Its k-mesh is 2×2 shifted for structures and 3×3 shifted for energies, which are extrapolated from a Gaussian smearing of 0.2 eV. Each energy had a search for lower electronic states. rev-vdW-DF2's also tested for a magnet, and the other methods have spin only where it found one. In a bond or a structure the slab's atoms are marked (s) and the layer's (l), and z is from the slab's highest atom under the layer alone. Atoms count as bonded within 1.22 times the sum of their covalent radii plus 0.1 Å, and hollows of different stacking aren't told apart. Wavenumbers are with the slab held still, so by the reduced mass the stretch of a bond to one of its atoms is too low, by up to about half where that atom is much the lighter. The layer is held still too, so the stretch of a heavy atom's bond to one of its light atoms can be several times too low. The layer serves as the surface. Its atoms stay near their places in the lowest arrangement found in which all touch the slab, and none of the slab's moves by over about 1.8 Å. Each energy is taken against that layer alone. Whatever the equation names is added to the whole layer. Whether such a layer would form, or last at a process's temperature, isn't tested here. Each reactant and product is at its lowest found, in a cell of its own with the whole layer. But SiHCl3* was sought by landing the free molecule, so a lower form may lie behind a barrier. A path may pass through such a form, and the values still count from the given one.", "the_layer_alone_in_rev-vdW-DF2": {"copies_by_their_bonds": {"Mo to 3 Mo and 3 Si": 8, "Mo to 2 Mo and 2 Si": 8, "Mo to 1 Si": 8}, "contacts_of_bonding_length_between_copies": {"Mo–Mo": 80}}, "search": "The learned potential PET-MAD began 18 scans and 40 guesses with the bonds half made, and refined the lowest.", "known_errors": ["Against 15 barriers of small molecules on Ru, Rh, Ir and NiAl, derived from measurements (three are those of functionals that match molecular beams, one of them RPBE), the mean absolute error was 0.41 eV (46% of the mean size) in rev-vdW-DF2, 0.50 (55%) in r²SCAN+rVV10, 0.35 (39%) in optB88-vdW and 0.16 (18%) in RPBE. On average rev-vdW-DF2 put the 7 from the gas 0.56 eV (77%) too low, the 5 splittings on the surface 0.29 eV (31%) too low and the 3 recombinations 0.28 eV (22%) too high. In rev-vdW-DF2, 29 differences between them of over 0.2 eV (0.87 on average) were 58% off, and 86% had the right sign. So rev-vdW-DF2 missed our pass mark (0.2 eV and 25%, with differences under 50% off and 85% right in sign). RPBE met it. Trends between faces are barely tested. No measured case had a halogen, a precursor or a large ligand, or was on Mo or a silicide.", "That check is of clean faces. Among spectators only two values were checked, water's binding among O on Ru and CO's barrier to burning among O on Rh (with 0.44 of a layer, against the measured 0.5), and the mean absolute error was 0.18 eV (20% of the mean size) in rev-vdW-DF2, 0.33 (37%) in r²SCAN+rVV10, 0.18 (21%) in optB88-vdW and 0.27 (30%) in RPBE. These are too few for a pass.", "A lower arrangement may exist. A fragment that is no step's reactant has seldom had such a start.", "Of 161 random states and tops on covered faces, a search twice as long from another seed found one lower by over 0.1 eV for 29 (18%), by 1.12 eV at most, and only a higher one for 25. It found one for 1 of the 2 that had none.", "In 14 random cases with no spin in the narrower cells, VASP's r²SCAN+rVV10 gave the saddles' heights over their two ends within 0.008 eV of this program's on average (1.0% of their mean size), and 0.04 eV at worst."], "outcome": "Its barrier is unknown, which doesn't show that the step is slow. DFT converged no saddle on the lowest proposed path, and gave no sound estimate of its top.", "notes": ["SiHCl3* is taken as it lands from the gas, with no full bond from its Si to the slab. A form with one may be much lower, and may be the one in which it lands on another face."], "doubts": ["Some of these results are doubtful; see the notes after them."], "notes_on_the_results": {"doubts": ["In rev-vdW-DF2 3 of 4 starts of SiHCl3* didn't stay as they were. The lowest of those became SiH* + 3 Cl*, 6.63 eV below the given state, which may be short-lived.", "On PET-MAD 92 of 112 starts of SiHCl3* broke up, so it may split as it lands. Its state is only the lowest that stayed whole."]}, "run_times": ["a search for a fragment's layers with the learned potential PET-MAD (100 atoms): 3,486 s on 16 vCPUs (AMD EPYC).", "anneals by molecular dynamics, and relaxations with a learned potential, and not DFT (96 atoms): 92 s on one shared H100.", "relaxations with a learned potential, and not DFT (96 atoms): 1 s on one shared H100.", "rev-vdW-DF2 relaxation of a slab in our DFT code, 4 runs (96 atoms): 214 to 279 s each on 16 vCPUs (AMD EPYC).", "rev-vdW-DF2 single point on a slab in our DFT code, with a search for lower electronic states, 3 runs (96 atoms): 47 to 643 s each on 16 vCPUs (AMD EPYC, Intel Xeon).", "a search for a fragment's poses with the learned potential PET-MAD (101 atoms): 1,414 s on 16 vCPUs (Intel Xeon).", "a search for a step's saddles with the learned potential PET-MAD (101 atoms): 1,380 s on 16 vCPUs (AMD EPYC).", "rev-vdW-DF2 search for a saddle and its ends in our DFT code, with the learned potential PET-MAD choosing the steps, 2 runs (101 atoms): 2,325 to 3,586 s each on 16 vCPUs (AMD EPYC, Intel Xeon).", "r²SCAN+rVV10 single point on a slab in our DFT code, with a search for lower electronic states (96 atoms): 383 s on 16 vCPUs (Intel Xeon).", "optB88-vdW single point on a slab in our DFT code, with a search for lower electronic states (96 atoms): 114 s on 16 vCPUs (Intel Xeon).", "RPBE single point on a slab in our DFT code, with a search for lower electronic states (96 atoms): 61 s on 16 vCPUs (AMD EPYC).", "rev-vdW-DF2 relaxation of a held top in our DFT code, with the learned potential PET-MAD choosing the steps (101 atoms): 2,375 s on 16 vCPUs (Intel Xeon)."]}